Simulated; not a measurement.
{"formula": "C9H19AlN2", "space_group": "Pmmn", "property": "spin–orbit splittings at the band edges", "method": {"name": "r²SCAN with spin–orbit coupling", "program": "dft", "known_error": "In our tests on 11 semiconductors with no atom heavier than tellurium, r²SCAN's split-off energies were typically 5% under the measured ones (in Carrier and Wei, arXiv:cond-mat/0403409), while its gaps are usually too narrow, and its spin splittings have had only one test against measurement (Sakano et al., arXiv:1205.3005)."}, "notes": ["The bands, and so the gap, were made self-consistent with spin–orbit coupling, with no atom moved.", "The crystal has an inversion, which with time reversal keeps every level twofold, so no band's spins are split.", "Coordinates of k are in the reciprocal axes of the conventional cell.", "The remaining notes are on the crystal's structure and ground state.", "In a crystal of molecules, the gap in r²SCAN+rVV10 was typically 35 to 45% narrower than by G₀W₀ in our tests."], "structure": {"origin_choice": 2, "cell": {"a": 7.3, "b": 9.036, "c": 7.87}, "sites": [["N", "4e", 0.25, 0.0939, 0.1377], ["H", "2a", 0.25, 0.25, 0.7531], ["H", "4e", 0.25, 0.0072, 0.7242], ["H", "4e", 0.25, 0.5491, 0.3466], ["H", "4f", 0.6022, 0.25, 0.3739], ["H", "8g", 0.0256, 0.1533, 0.5266], ["H", "8g", 0.1296, 0.5924, 0.8825], ["H", "8g", 0.1284, 0.6182, 0.1703], ["Al", "2a", 0.25, 0.25, 0.2997], ["C", "2a", 0.25, 0.25, 0.8904], ["C", "4e", 0.25, 0.1109, 0.9698], ["C", "4e", 0.25, 0.5234, 0.8579], ["C", "4e", 0.25, 0.5553, 0.2082], ["C", "4f", 0.0279, 0.25, 0.4423]], "relaxed_in": "r²SCAN+rVV10", "starting_structure": "a measured one from the Crystallography Open Database"}, "values": {"r²SCAN_gap_without_the_coupling_eV": 2.51, "r²SCAN_gap_with_the_coupling_eV": 2.51, "valence_top_at": "zone-boundary point k = (0, 0, 0.5)", "conduction_bottom_at": "Γ", "valence_spin_splitting_meV": 0, "valence_spin_splitting_coefficient_α_eV_Å": 0, "conduction_spin_splitting_meV": 0, "conduction_spin_splitting_coefficient_α_eV_Å": 0}, "ground_state": {"method": "r²SCAN+rVV10", "program": "dft", "energy_above_hull_meV_per_atom": 139, "magnetic_order": "none"}, "notes_on_the_results": {"notes": ["Without the coupling, neither edge is a threefold level that lies clear of the other bands, so no split-off energy is given.", "The remaining notes are on the crystal's structure and ground state.", "Its volume ends 9% smaller than in the measured structure from which it began. The calculation leaves out thermal and zero-point expansion."]}, "run_times": {"this_property": ["r²SCAN single point, 2 runs (62 atoms): 4 s (24 k-points) and 8 s (80 k-points) on 16 vCPUs (AMD EPYC).", "r²SCAN single point with band energies, 2 runs (62 atoms, 24 k-points): 5 s (bands at 9 k-points) and 9 s (bands at 57 k-points) on 16 vCPUs (AMD EPYC).", "r²SCAN+SOC single point with band energies (62 atoms, 24 k-points, with a search for the band edges over many further k-points): 13 s on 16 vCPUs (AMD EPYC).", "Together these used 10 vCPU-minutes."]}}